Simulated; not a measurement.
{"formula": "ZrMn4B2", "space_group": "Cmmm", "property": "Bader charges", "method": {"name": "r²SCAN, with Bader's analysis of the density", "program": "our DFT code", "known_error": "In our tests on over 100 crystals, our DFT code's and VASP's mean charges of an element differed by 0.01 e in the median, and by about 0.3 e at most, in perchlorates, where our DFT code's match a calculation with all the electrons."}, "notes": ["Sites are numbered by element in the order of the structure's list, and are given only where an element's atoms differ by 0.05 e or more.", "A Bader charge is not an oxidation state: in a salt it's usually smaller, and in an alloy it also counts how the atoms share the space.", "Our own script averages the atoms' charges, and gives any maximum of the density on a bond between two like atoms of a non-metal or metalloid to those atoms.", "Electrons between the atoms, as in an electride, count as an atom's unless the density has a maximum there.", "The remaining notes are on the crystal's structure and ground state.", "r²SCAN can give a metal moments that are too large, or that the real one lacks, and can choose the wrong order."], "structure": {"cell": {"a": 3.403, "b": 13.27, "c": 3.609}, "sites": [["Zr", "2a", 0, 0, 0], ["Mn", "4i", 0, 0.326, 0], ["Mn", "4j", 0, 0.1761, 0.5], ["B", "4j", 0, 0.4325, 0.5]], "relaxed_in": "r²SCAN", "starting_structure": "a calculated one from the Alexandria database"}, "values": {"mean_charges_e": {"Zr": 1.71, "Mn": 0.14, "B": -1.13}, "charges_of_unlike_sites_e": {"Mn1": 0.19, "Mn2": 0.09}, "mean_basin_volumes_Å3": {"Zr": 12.5, "Mn": 11.7, "B": 11.1}}, "ground_state": {"method": "r²SCAN", "program": "our DFT code", "energy_above_hull_meV_per_atom": 103, "magnetic_order": "antiferromagnetic"}, "run_times": {"this_property": ["Our DFT code, r²SCAN single point with Bader charges (14 atoms, 528 k-points, spin-polarised): 32 s on 16 vCPUs (AMD EPYC)."]}}